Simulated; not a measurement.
{"formula": "Y4GeSbTe2", "space_group": "P2/m", "property": "optical response and colour of a metal", "method": {"name": "r²SCAN+rVV10", "program": "dft", "known_error": "In our tests on 21 metals, its reflectance near 633 nm missed the measured one by 4 percentage points in the median, but by 19 to 28 in copper, TiN and AuAl₂, and in an earlier test by 38 in VN."}, "notes": ["The spectrum is that of independent particles, without local fields or spin–orbit coupling. The free electrons' damping isn't calculated, but taken as 0.1 eV. The transitions between bands are smeared by 0.1 eV, and their lifetimes, which would smooth peaks and dips, are left out.", "A reflectance is a flat surface's at normal incidence, and the colour is that of its mirror reflection in daylight. They and ε are means over polarisations. The film is free-standing and has that mean ε, and the sunlight is AM1.5G. The sphere is far smaller than the wavelength, and a value for a range is a mean over photon energy. The dip is the lowest clear local minimum from 390 to 750 nm, and its place is only rough.", "The lowest plasmon is taken as the first energy at which ε₁ rises through zero with an ε₂ under 2, or under 5 if that zero is sharp. The strongest peak of energy loss can lie far higher."], "values": {"unscreened_plasma_energy_of_free_electrons_eV": 3.48, "least_unscreened_plasma_energy_over_polarisations_eV": 3.34, "polarisation_of_plasmon_and_onset": "none, as they are those of the mean ε", "lowest_plasmon_eV": 0.95, "interband_onset_eV": null, "width_of_clear_window_above_plasmon_eV": 0.19, "reflectance_percent": {"450 nm": 32, "550 nm": 36, "633 nm": 37, "650 nm": 37}, "permittivity_at_633_nm": {"ε1": 8.5, "ε2": 10}, "dip_in_reflectance": {"wavelength_nm": 430, "reflectance_percent": 31}, "interband_ε2": {"0.5 eV": 2.0, "0.75 eV": 0.39, "1 eV": 0.29, "1.25 eV": 2.7, "1.5 eV": 7.0, "2 eV": 10, "3 eV": 7.7, "5 eV": 10}, "colour_CIELAB": {"L*": 67, "a*": -1, "b*": 5, "C*": 5}, "sunlight_absorbed_by_an_opaque_piece_percent": 63, "daylight_through_a_10_nm_film_percent": 40, "width_of_hyperbolic_range_eV": 0.0, "absorption_of_a_small_sphere_in_water_um2_per_um3": {"400 to 700 nm": 13, "700 to 1350 nm": 4.7}, "mean_interband_ε2_from_800_to_2500_nm": 2.1}, "structure": {"cell": {"a": 7.473, "b": 4.291, "c": 7.508, "beta": 109.31}, "sites": [["Y", "2m", 0.2426, 0, 0.7703], ["Y", "2n", 0.23, 0.5, 0.2244], ["Ge", "1a", 0, 0, 0], ["Sb", "1e", 0.5, 0.5, 0], ["Te", "1f", 0, 0.5, 0.5], ["Te", "1g", 0.5, 0, 0.5]], "relaxed_in": "r²SCAN+rVV10", "starting_structure": "a calculated one from the Alexandria database"}, "ground_state": {"method": "r²SCAN+rVV10", "program": "dft", "energy_above_hull_meV_per_atom": 6, "magnetic_order": "none"}, "notes_on_the_results": {"notes": ["The free electrons' plasma energy is 3.48 eV (3.6 along b, 3.5 perpendicular to the bc plane and 3.3 along c). With the transitions between bands, the lowest plasmon lies at 0.95 eV, where the mean ε₁ rises through zero and ε₂, with the free electrons' part, is 1.7.", "Up to 8 eV, the mean ε₂ of the transitions between bands has local peaks of 10 at 2.1 eV and 11 at 4.8 eV. It is already over 1 at 0.3 eV, the lowest energy that is looked at, so no onset is given. But it falls under 1 higher up. Counting only energies below 5 eV, it stays there longest from 0.59 eV, and that stretch ends at 1.14 eV. It stays under 1 from the plasmon up to 1.14 eV, which is a clear window of 0.19 eV.", "Between 0.5 and 5 eV, a small sphere of it in water absorbs with its most prominent peak at 0.87 eV, where its cross-section for each volume is 39 μm² per μm³ and ε is −3.8 + 2.1i for the polarisation that absorbs most. The sphere's plasmon needs ε₁ near −3.5 and a small ε₂.", "From 5.12 eV to 5.73 eV, ε₁ is negative for one polarisation and positive for another. But to count as hyperbolic it has to be larger in size than ε₂ in both, and no such range is 0.05 eV wide. Within that stretch it comes nearest at 5.56 eV, where ε is −1.3 + 8.9i at 3° from a and 0.48 + 7.8i nearly perpendicular to the ab plane."]}, "run_times": {"this_property": ["r²SCAN+rVV10 single point with independent-particle optics (8 atoms, 250 k-points, 82 empty bands, k·p interpolation between the k-points): 21 min on 16 vCPUs (AMD EPYC)."]}}